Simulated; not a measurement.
{"formula": "TlMnTiS3", "space_group": "Cmcm", "property": "band gap", "method": {"name": "HSE06, without phonons or spin–orbit coupling", "program": "dft", "known_error": "In our tests on 44 magnetic insulators of 3d metals, HSE06 missed the measured gap, mostly an edge of absorption, by 0.7 eV on average, and was usually too wide."}, "notes": ["Whether the gap is direct is judged in the zone of the magnetic cell, which is twice as large as the crystal's primitive cell and folds its bands.", "Spin–orbit coupling, which is left out, may narrow this gap.", "In our tests on 202 insulators with thallium, it took 0.15 eV off the gap in the median, and up to 1.0.", "HSE06 can hold up moments and open a false gap in a compound that is really a metal, as many with one d electron or a mixed valence are.", "HSE06 with spin–orbit coupling isn't set up here for magnets.", "The remaining notes are on the crystal's structure and ground state.", "Without a U, r²SCAN can turn an insulating sulfide or selenide with moments into a metal, as r²SCAN did GaV₄S₈ in our tests, though most such metals had no gap in HSE06 either.", "r²SCAN can give a metal moments that are too large, or that the real one lacks, and can choose the wrong order."], "caution": "Some of these results are doubtful; see the notes after them.", "structure": {"cell": {"a": 3.656, "b": 14.093, "c": 9.789}, "sites": [["Tl", "4c", 0, 0.2653, 0.25], ["Mn", "4c", 0, 0.555, 0.25], ["Ti", "4a", 0, 0, 0], ["S", "4c", 0, 0.9485, 0.25], ["S", "8f", 0, 0.38, 0.5336]], "relaxed_in": "r²SCAN", "starting_structure": "a calculated one from the Alexandria database"}, "values": {"band_gap_eV": 1.19, "gap_type": "indirect", "least_direct_gap_eV": 1.36, "band_gap_with_spin_orbit_eV": null}, "ground_state": {"method": "r²SCAN", "program": "dft", "energy_above_hull_meV_per_atom": 59, "band_gap_eV": 0.0, "band_gap_with_spin_orbit_eV": 0.0, "magnetic_order": "antiferromagnetic"}, "notes_on_the_results": {"notes": ["HSE06's state is the lower of two that were found with the d or f orbitals filled differently, by 4 meV per atom.", "The structure was relaxed as a metal's, since r²SCAN leaves it no gap."]}, "run_times": {"this_property": ["HSE06 single point with band energies, 2 runs (24 atoms, 32 k-points, bands at 9 k-points, spin-polarised): 95 s to 2.0 min each on 32 vCPUs.", "PBEsol+U single point, 2 runs (24 atoms, 6 k-points, spin-polarised): 14 to 28 s each on 4 vCPUs (Intel Xeon).", "PBEsol+U search for the lowest filling of the orbitals (24 atoms, 6 k-points, spin-polarised, light settings): 4.8 min on 4 vCPUs (Intel Xeon).", "Together these used 2.3 vCPU-hours."]}}